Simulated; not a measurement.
{"formula": "PtH14C10O4", "space_group": "P-1", "property": "refractive index and optical absorption", "method": {"name": "r²SCAN+rVV10 by independent particles, moved to HSE06's gap, without excitons, local fields, phonons or spin–orbit coupling", "program": "dft", "known_error": "In our tests on three crystals of molecules or rare-gas atoms the refractive index was 6 to 9% too high, partly because their relaxed cells are denser than the measured ones."}, "notes": ["If p, d or f levels of Pt form a band edge, spin–orbit coupling mixes them, which can brighten a weak or forbidden transition, though not one that parity forbids, and can shrink the spread between polarisations.", "If this gap lies between the filled and the empty d levels of Pt, excitations within that shell can absorb light far below it.", "The onsets rest on HSE06's gap, which is too narrow in such crystals, and leave out excitons, which lower a real edge and so take back much of that error, or reverse it. In our two tests, that gap lay 0.3 and 0.4 eV above the measured edge of absorption.", "Coordinates of k are in the reciprocal axes of the conventional cell.", "The remaining notes are on the crystal's structure and ground state.", "In a crystal of molecules, the gap in r²SCAN+rVV10 was typically 35 to 45% narrower than by G₀W₀ in our tests.", "With spin–orbit coupling a gap in r²SCAN+rVV10 is usually too narrow, so it needn't be nearer the real one than the gap without."], "caution": "Some of these results are doubtful; see the notes after them.", "values": {"refractive_index_at_long_wavelengths": 1.81, "electronic_permittivity": 3.26, "refractive_index_at_589_nm": 1.86, "refractive_index_at_589_nm_by_polarisation": {"at 55° from a": 1.61, "at 18° from c": 1.97, "at 29° from b": 1.98}, "birefringence_at_long_wavelengths": 0.327, "birefringence_at_589_nm": 0.367, "abbe_number": 19, "onset_of_direct_absorption_at_1_per_μm_eV": 3.65, "onset_above_band_gap_eV": 0.14, "onset_of_direct_absorption_at_10_per_μm_eV": 3.82, "direct_absorption_at_589_nm_per_μm": 0, "efficiency_of_an_ideal_solar_cell_0.5_μm_thick_by_direct_absorption_percent": 0.7}, "structure": {"cell": {"a": 5.68, "b": 6.811, "c": 7.897, "alpha": 80.48, "beta": 70.44, "gamma": 64.95}, "sites": [["Pt", "1a", 0, 0, 0], ["H", "2i", 0.117, 0.1274, 0.4933], ["H", "2i", 0.1615, 0.3722, 0.4049], ["H", "2i", 0.3525, 0.5733, 0.7752], ["H", "2i", 0.3837, 0.3881, 0.0727], ["H", "2i", 0.3665, 0.6739, 0.2958], ["H", "2i", 0.4446, 0.1226, 0.3705], ["H", "2i", 0.3572, 0.4178, 0.6124], ["C", "2i", 0.1898, 0.1781, 0.2073], ["C", "2i", 0.228, 0.201, 0.3806], ["C", "2i", 0.2799, 0.2862, 0.88], ["C", "2i", 0.2878, 0.2889, 0.0543], ["C", "2i", 0.4123, 0.4096, 0.7335], ["O", "2i", 0.0684, 0.0534, 0.2154], ["O", "2i", 0.1733, 0.1829, 0.829]], "relaxed_in": "r²SCAN+rVV10", "starting_structure": "a measured one from the Crystallography Open Database"}, "ground_state": {"method": "r²SCAN+rVV10", "program": "dft", "energy_above_hull_meV_per_atom": 189, "magnetic_order": "none"}, "notes_on_the_results": {"notes": ["Every transition is moved up by 0.94 eV, which makes the least direct gap 3.62 eV, as in HSE06. The band gap in HSE06 is 3.51 eV, and without phonons nothing is absorbed between the two.", "The transition across r²SCAN+rVV10's least direct gap, at a point near k = (0.42, 0.34, 0.41), is weak: its Kane energy 2|p|²/m is 0.05 eV, as a mean over polarisations. The first transition at that point whose mean Kane energy is 1 eV or more lies 1.41 eV higher.", "Some polarisation reaches 1 per μm at 3.62 eV, and at 4.64 eV all of them do, a spread of 1.02 eV. The first polarisation lies at 32° from c and the last at 57° from a, 87° apart.", "Up to 11 eV, the mean ε₂, smoothed by 0.1 eV, has 6 peaks, of which the lowest in energy and the most prominent are 1.3 at 3.9 eV, 3.3 at 5.5 eV, 4.1 at 6.7 eV and 3.4 at 7.3 eV.", "Spin–orbit coupling, which is left out, narrows the least direct gap by 0.10 eV, and may move the onsets by as much.", "The remaining notes are on the crystal's structure and ground state.", "Its volume ends 6% smaller than in the measured structure from which it began. The calculation leaves out thermal and zero-point expansion."]}, "run_times": {"this_property": ["HSE06 single point with band energies (29 atoms, 48 k-points, bands at 6 k-points): 24 s on 16 vCPUs (AMD EPYC).", "r²SCAN+rVV10 single point with independent-particle optics (29 atoms, 75 k-points, 120 bands, k·p interpolation between the k-points): 27 s on 16 vCPUs (AMD EPYC).", "r²SCAN+rVV10 single point with independent-particle optics (29 atoms, 75 k-points, 1 k-point for the optics, 45 empty bands): 16 s on 16 vCPUs (AMD EPYC).", "Together these used 18 vCPU-minutes."]}}